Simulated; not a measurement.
{"formula": "CoNiGa2", "space_group": "P4/mmm", "property": "relaxed structure and formation energy", "method": {"name": "r²SCAN", "program": "dft", "known_error": "On magnetic metals in our tests, it missed measured formation enthalpies by 0.08 eV per atom and volumes by 2% on average. Its competing phases and elements may have used any of our builds. Put on one zero, their energies agreed within 0.13 meV per atom in nine of ten, but about one magnetic run in fifty ended in another state."}, "notes": ["A learned potential took the relaxation's first steps, and DFT finished it. No distortion of lower symmetry was looked for, except any that an order of spins or orbitals brings, so the crystal may be unstable against one.", "The hull is built from a list of measured and predicted phases of these elements, in the same method. Most of those were relaxed by a learned potential and then loosely by DFT, which in a few left the potential's cell as it was.", "In our tests the cohesive energies of 22 transition metals missed by 0.4 eV per atom on average, and a compound carries its elements' errors in proportion.", "The states at the Fermi level are averaged over about 0.1 eV.", "The formation energy is relative to ferromagnetic fcc Co (lower in r²SCAN than its usual form), ferromagnetic fcc Ni and α-Ga.", "Our list of phases has no other structure of this formula, so none was compared.", "The relaxed crystal is itself among the listed phases, one from the Materials Project.", "r²SCAN puts the magnetic metals Cr, Fe and Co too low in energy beside many of their compounds, so one that has been made can seem unstable, most of all where that element is among its competing phases. In our tests, the formation energies of CoSb, Co₂P, Zr₂Co, HfCo₂, FeGe, FeSi and Cr₃Si lay about 0.1 to 0.2 eV per atom above measured ones, but those of Pt's alloys with Cr or Fe (CrPt₃, FePt, FePt₃ and Fe₃Pt) lay about as far below.", "r²SCAN can give a metal moments that are too large, or that the real one lacks, and can choose the wrong order."], "values": {"formation_energy_eV_per_atom": -0.279, "energy_above_hull_meV_per_atom": 35, "cohesive_energy_eV_per_atom": 4.04, "band_gap_eV": 0.0, "states_at_fermi_level_per_eV_per_atom": 0.35, "unenhanced_sommerfeld_coefficient_mJ_per_K2_per_mol_of_atoms": 0.83, "density_g_per_cm3": 9.02, "volume_Å3_per_atom": 11.83, "magnetic_order": "ferromagnetic", "kind_of_order_is_decided_in_this_method": true, "net_moment_μB_per_formula_unit": 0.87, "dimensions_of_bonding": 3, "is_polar": false, "nearest_neighbours_Å": {"Co–Ga": 2.47, "Ni–Ga": 2.5}, "neighbours": {"Co": "8 Ga at 2.47 Å, 2 Ni at 2.82 Å and 4 Co at 2.89 Å", "Ni": "8 Ga at 2.50 Å, 2 Co at 2.82 Å and 4 Ni at 2.89 Å", "Ga": "4 Co at 2.47 Å, 4 Ni at 2.50 Å and 6 Ga (1 at 2.77, 1 at 2.87 and 4 at 2.89 Å)"}, "lowest_mixture_of_other_formulas": [{"formula": "Ni2Ga3", "space_group": "P-3m1", "share_of_atoms": 0.625, "formation_energy_eV_per_atom": -0.426, "structure_is_from": "the Materials Project"}, {"formula": "CoGa", "space_group": "Pm-3m", "share_of_atoms": 0.25, "formation_energy_eV_per_atom": -0.189, "structure_is_from": "the Materials Project"}, {"formula": "Co", "share_of_atoms": 0.125}], "energy_above_that_mixture_meV_per_atom": 35}, "structure": {"cell": {"a": 2.894, "c": 5.647}, "sites": [["Co", "1a", 0, 0, 0], ["Ni", "1b", 0, 0, 0.5], ["Ga", "2h", 0.5, 0.5, 0.2457]], "relaxed_in": "r²SCAN", "before_relaxation": {"source": "a calculated one from the Materials Project", "space_group": "P4/mmm", "cell": {"a": 2.897, "c": 5.803}, "sites": [["Co", "1a", 0, 0, 0], ["Ni", "1b", 0, 0, 0.5], ["Ga", "2h", 0.5, 0.5, 0.2475]]}}, "run_times": {"relaxation_and_ground_state": ["The learned potential PET-OMat, first guess at the structure, which DFT may not use (4 atoms): 9 s on 4 vCPUs (AMD EPYC).", "r²SCAN single point, 11 runs: from 6 s (4 atoms, 192 k-points, spin-polarised) to 25 s (8 atoms, 400 k-points, spin-polarised, light settings) on 4 vCPUs (Intel Xeon), summing to 2.3 min.", "r²SCAN single point, 4 runs (spin-polarised): from 16 s (16 atoms, 180 k-points, light settings) to 58 s (16 atoms, 1,152 k-points) on 16 vCPUs (Intel Xeon), summing to 2.0 min.", "r²SCAN relaxation, 4 runs (4 atoms, spin-polarised): from 9 s (810 k-points, 4 steps) to 66 s (4,608 k-points, 5 steps) on 4 vCPUs, summing to 2.1 min.", "r²SCAN relaxation, 5 runs (spin-polarised): from 17 s (8 atoms, 400 k-points, 5 steps) to 91 s (16 atoms, 1,152 k-points, 4 steps) on 16 vCPUs (Intel Xeon), summing to 3.3 min.", "r²SCAN single point (8 atoms, 400 k-points, spin-polarised, light settings): 30 s on 4 vCPUs (Intel Xeon).", "r²SCAN single point with band energies (4 atoms, 4,608 k-points, bands at 369 k-points, spin-polarised): 32 s on 4 vCPUs (Intel Xeon 6975P-C).", "Together these used 1.8 vCPU-hours."]}}